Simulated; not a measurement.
{"material": "amorphous SiO₂/largely crystalline HfO₂ with an oxide layer of 75% Ga and 25% La", "family": "dipole layers between amorphous silica and largely crystalline hafnia", "design": {"dopant": "Ga", "codopant": "La", "share": 25}, "added_cations_1e14_per_cm2": {"Ga": 5.44, "La": 1.81}, "method": "Learned potentials made this structure. NEP89 quenched the two films, and PET-MAD relaxed them, and then, with every mass set to 25 u, melted the middle of the stack at 5000 K, held it at 3200 K for 4.5 ps, cooled it to 1400 K in 9 ps and then to 100 K, and relaxed it. r²SCAN at 500 eV (PAW, Γ point, dipole correction) then relaxed it for up to 12 steps, towards 0.12 eV/Å. Atoms tagged 0 stayed where the potentials put them, and those tagged 2 moved as one body. The undoped stacks' and crystalline oxides' values were calculated beforehand in the DFT code, with the same PAW files. A threshold shift is the vacuum step of a blank, which is the same stack with a layer of HfO₂, less this stack's.", "check_against_measurements": "This method missed its check: for six elements, differences between mean shifts were 0.32 V off, where 0.25 was allowed and predicting no change gives 0.44. That supports a large change's direction, and not its size. The other quantities are unchecked. No measured shift was compared for Ga.", "limits": "There is no silicon channel, gate metal or fixed charge, and the layer was put at the interface by hand. The potentials have no explicit long-range electrostatics. PET-MAD's energies favour large dipoles more than r²SCAN's do, so it probably exaggerates differences between layers. The slab's free faces can set its gap. The melt's height is fixed by an assumed volume for each oxide, which the added thickness mostly repeats.", "note": "This is one small glass. Its step scatters from glass to glass by 0.6 to 1.2 V, depending on the layer, so only the mean of many is a prediction. A state's shares are as the DFT code divides it among the atoms, and another division would give other shares.", "zero_of_the_shifts": "The blank only adds HfO₂ to HfO₂, which should shift nothing, yet its vacuum step lies 0.26 ± 0.05 V from that of the stack with no layer, for an unknown cause. So the zero of these shifts is unsure by about that much, and those from the blank were mostly more negative than the measured ones. This layer's mean shift is negative from the blank and positive from the stack with no layer, so the calculation doesn't show which way it moves a threshold.", "threshold_shift_of_all_cells_V": {"mean": -0.151, "standard_error": 0.07, "cells": 128, "mean_from_the_stack_with_no_layer": 0.114}, "r2SCAN": {"vacuum_step_hafnia_less_silica_eV": -2.124, "slab_gap_eV": 4.131, "highest_filled_state_shares": {"Si": 0.03, "O": 0.95, "Hf": 0.01, "Ga": 0.01, "La": 0.0}, "lowest_empty_state_shares": {"Si": 0.0, "O": 0.39, "Hf": 0.61, "Ga": 0.0, "La": 0.0}, "threshold_shift_V": 0.192, "largest_force_left_eV_per_angstrom": 0.107, "dopants": {"Ga": {"effective_coordination_number": 4.01, "oxygen_bond_angstrom": 1.869, "share_of_its_oxygens_on_Si": 0.24, "share_of_its_oxygens_on_Hf": 0.71}, "La": {"effective_coordination_number": 4.22, "oxygen_bond_angstrom": 2.312, "share_of_its_oxygens_on_Si": 0.62, "share_of_its_oxygens_on_Hf": 0.12}}, "Si_O_Si_bridges": 45, "oxygens_on_one_Si": 7, "O_O_bonds": 0}, "structure_from_the_learned_potentials": {"cell_angstrom": [10.5, 10.5, 29.0], "elements": "Si O O O O Si Si O O O Si O Si O O Si Si O Si Si O O O O O O O Si O O Si O O O O O O O Si O Si Si O O Si O Si O O O O Si O O O O Si O O O Si O O Si O O Si O O Si Si Si O Hf Hf O O O O O O O O Hf O Hf O O O O O Hf O Hf O Hf O O O O O Hf Hf O O Hf Hf O O O O O Hf Hf O O O O Hf Hf O O O O Hf Hf O O O O Hf Hf O O Hf Hf O Hf Hf O O O Hf O O O O Ga O O O Ga O O Ga O O La O La Ga O Ga Ga", "tags": "00000101101101110010101010110010110000110110010101101101111000011010010022122212111111222121212112212111221211122211112212211211122222211221221111111111111111111111", "positions_angstrom": [[2.89, 8.423, 5.858], [7.888, 6.806, 6.206], [8.286, 2.009, 7.185], [9.665, 8.575, 5.71], [4.387, 8.602, 5.283], [9.534, 3.729, 12.131], [6.776, 9.222, 8.74], [4.174, 3.283, 9.997], [8.619, 3.003, 13.229], [8.072, 8.752, 7.876], [9.405, 10.339, 12.368], [0.14, 5.982, 10.328], [1.938, 3.24, 6.925], [7.35, 0.086, 9.353], [7.837, 7.061, 13.83], [9.05, 5.77, 10.071], [1.843, 8.073, 8.399], [3.144, 2.26, 6.446], [7.939, 7.741, 12.335], [1.388, 6.0, 6.4], [6.294, 2.078, 10.578], [4.971, 0.527, 5.693], [2.096, 8.21, 9.97], [1.742, 9.541, 5.501], [8.636, 4.451, 10.954], [8.966, 5.626, 8.395], [8.201, 6.914, 10.925], [7.71, 7.81, 15.301], [0.643, 9.047, 7.858], [0.4, 2.81, 6.621], [10.488, 1.615, 10.292], [2.182, 4.626, 6.162], [2.072, 9.165, 12.471], [7.798, 6.599, 16.437], [7.006, 9.18, 5.448], [5.868, 2.868, 6.137], [1.496, 6.551, 7.932], [10.315, 5.756, 6.103], [2.552, 7.972, 11.537], [5.99, 8.465, 9.895], [8.16, 8.385, 6.282], [7.642, 1.136, 10.484], [8.845, 2.091, 10.21], [10.125, 0.452, 6.23], [8.85, 5.644, 6.771], [1.882, 1.745, 10.266], [0.329, 9.528, 6.32], [4.156, 7.77, 11.552], [4.987, 1.571, 8.197], [0.158, 2.702, 11.557], [1.92, 6.634, 12.162], [9.874, 1.693, 7.202], [10.451, 0.197, 11.16], [4.698, 10.364, 11.578], [2.157, 7.042, 5.423], [6.56, 8.569, 12.318], [5.307, 8.89, 11.341], [2.129, 4.351, 11.023], [9.213, 8.754, 12.426], [5.635, 9.435, 7.613], [4.702, 1.822, 6.604], [6.578, 3.609, 8.499], [3.113, 8.473, 7.475], [1.062, 5.451, 11.563], [7.924, 0.492, 11.959], [1.97, 3.516, 8.51], [2.534, 3.221, 9.963], [10.328, 1.296, 8.687], [8.047, 4.34, 6.307], [5.486, 2.668, 9.279], [7.188, 3.207, 7.029], [5.518, 9.542, 6.0], [3.491, 2.124, 21.889], [10.49, 0.654, 23.283], [1.771, 8.26, 17.401], [6.986, 2.124, 21.894], [5.236, 4.611, 23.659], [5.242, 7.052, 23.71], [7.023, 0.848, 17.645], [5.242, 9.861, 23.656], [0.613, 0.793, 18.453], [8.766, 0.733, 19.454], [1.326, 9.476, 15.978], [3.711, 10.054, 19.553], [7.034, 3.39, 18.139], [10.469, 4.707, 19.597], [10.488, 4.652, 21.702], [10.485, 7.375, 21.897], [10.496, 9.903, 21.698], [8.765, 3.47, 20.086], [1.743, 9.858, 23.653], [5.392, 7.606, 17.788], [3.488, 4.652, 21.704], [3.163, 4.995, 19.671], [10.488, 2.126, 21.896], [7.073, 4.701, 19.646], [1.827, 9.122, 19.841], [3.489, 7.373, 21.9], [8.736, 4.611, 23.658], [10.283, 8.364, 18.096], [6.993, 7.371, 21.891], [1.72, 2.363, 17.951], [8.796, 2.181, 17.898], [1.444, 6.016, 19.617], [1.743, 1.8, 23.706], [3.491, 0.654, 23.281], [5.332, 2.094, 18.19], [8.735, 7.056, 23.717], [5.488, 0.764, 19.743], [3.37, 1.41, 18.691], [8.89, 5.872, 19.076], [3.495, 9.898, 21.699], [6.989, 5.905, 23.286], [8.737, 3.241, 22.185], [5.154, 3.706, 19.904], [6.271, 4.325, 14.146], [5.105, 6.098, 16.346], [2.124, 2.16, 16.061], [6.988, 0.656, 23.285], [8.738, 8.491, 22.182], [5.256, 8.733, 19.967], [1.736, 4.608, 23.658], [8.743, 9.864, 23.65], [3.798, 6.514, 18.562], [6.607, 4.573, 15.971], [1.738, 8.489, 22.182], [4.786, 0.734, 16.528], [10.426, 3.462, 17.982], [2.959, 4.114, 17.846], [5.236, 1.804, 23.712], [5.238, 3.243, 22.184], [5.242, 8.489, 22.183], [1.732, 7.05, 23.712], [6.989, 9.901, 21.701], [10.484, 5.904, 23.288], [7.11, 10.042, 19.55], [1.715, 3.425, 20.042], [1.74, 3.242, 22.182], [3.486, 5.903, 23.289], [7.104, 1.035, 14.642], [8.737, 1.804, 23.712], [6.99, 4.649, 21.703], [10.377, 9.852, 19.571], [7.186, 8.663, 18.087], [6.338, 6.3, 18.913], [9.954, 0.459, 13.779], [0.04, 4.892, 12.704], [8.718, 1.996, 14.809], [5.052, 3.286, 16.414], [8.251, 3.312, 16.052], [8.702, 8.708, 20.126], [6.412, 0.017, 16.0], [9.551, 1.134, 16.264], [3.98, 1.906, 13.776], [8.614, 7.432, 18.154], [2.043, 6.654, 16.368], [3.704, 8.976, 17.81], [6.078, 2.404, 13.045], [6.301, 8.668, 15.664], [2.55, 0.728, 12.377], [3.406, 5.595, 16.851], [8.898, 8.849, 15.532], [3.845, 2.019, 15.575], [10.223, 10.076, 15.485]]}, "structure_after_r2SCAN": {"cell_angstrom": [10.5, 10.5, 29.0], "elements": "Si O O O O Si Si O O O Si O Si O O Si Si O Si Si O O O O O O O Si O O Si O O O O O O O Si O Si Si O O Si O Si O O O O Si O O O O Si O O O Si O O Si O O Si O O Si Si Si O Hf Hf O O O O O O O O Hf O Hf O O O O O Hf O Hf O Hf O O O O O Hf Hf O O Hf Hf O O O O O Hf Hf O O O O Hf Hf O O O O Hf Hf O O O O Hf Hf O O Hf Hf O Hf Hf O O O Hf O O O O Ga O O O Ga O O Ga O O La O La Ga O Ga Ga", "tags": "00000101101101110010101010110010110000110110010101101101111000011010010022122212111111222121212112212111221211122211112212211211122222211221221111111111111111111111", "positions_angstrom": [[2.89, 8.423, 5.858], [7.888, 6.806, 6.206], [8.286, 2.009, 7.185], [9.665, 8.575, 5.71], [4.387, 8.602, 5.283], [9.554, 3.682, 12.112], [6.776, 9.222, 8.74], [4.181, 3.248, 10.001], [8.679, 2.899, 13.204], [8.072, 8.752, 7.876], [9.426, 10.27, 12.343], [0.153, 5.927, 10.325], [1.938, 3.24, 6.925], [7.322, 0.089, 9.346], [7.891, 6.962, 13.769], [9.065, 5.729, 10.059], [1.843, 8.073, 8.399], [3.144, 2.26, 6.446], [7.96, 7.673, 12.296], [1.388, 6.0, 6.4], [6.307, 2.061, 10.581], [4.971, 0.527, 5.693], [2.087, 8.19, 9.976], [1.742, 9.541, 5.501], [8.645, 4.414, 10.948], [8.966, 5.626, 8.395], [8.206, 6.867, 10.887], [7.728, 7.674, 15.241], [0.643, 9.047, 7.858], [0.4, 2.81, 6.621], [10.508, 1.583, 10.286], [2.182, 4.626, 6.162], [2.123, 9.108, 12.483], [7.817, 6.437, 16.354], [7.006, 9.18, 5.448], [5.868, 2.868, 6.137], [1.496, 6.551, 7.932], [10.315, 5.756, 6.103], [2.564, 7.912, 11.533], [6.035, 8.382, 9.863], [8.16, 8.385, 6.282], [7.646, 1.104, 10.494], [8.856, 2.046, 10.238], [10.125, 0.452, 6.23], [8.85, 5.644, 6.771], [1.901, 1.715, 10.224], [0.329, 9.528, 6.32], [4.165, 7.674, 11.5], [4.987, 1.571, 8.197], [0.2, 2.703, 11.501], [1.916, 6.594, 12.179], [9.874, 1.693, 7.202], [10.487, 0.169, 11.165], [4.731, 10.261, 11.478], [2.157, 7.042, 5.423], [6.565, 8.476, 12.303], [5.33, 8.78, 11.296], [2.166, 4.331, 11.024], [9.236, 8.685, 12.377], [5.635, 9.435, 7.613], [4.702, 1.822, 6.604], [6.578, 3.609, 8.499], [3.113, 8.473, 7.475], [1.074, 5.406, 11.564], [7.943, 0.415, 11.941], [1.97, 3.516, 8.51], [2.543, 3.203, 9.954], [10.328, 1.296, 8.687], [8.047, 4.34, 6.307], [5.5, 2.656, 9.282], [7.188, 3.207, 7.029], [5.518, 9.542, 6.0], [3.493, 1.956, 21.792], [10.492, 0.486, 23.185], [1.794, 7.963, 17.385], [6.988, 1.956, 21.796], [5.237, 4.443, 23.562], [5.243, 6.885, 23.612], [7.027, 0.668, 17.556], [5.244, 9.693, 23.558], [0.681, 0.607, 18.44], [8.786, 0.524, 19.349], [1.326, 9.227, 16.006], [3.704, 9.883, 19.452], [7.025, 3.207, 18.06], [10.47, 4.528, 19.498], [10.489, 4.484, 21.605], [10.487, 7.207, 21.799], [10.498, 9.735, 21.6], [8.769, 3.284, 19.988], [1.745, 9.69, 23.556], [5.372, 7.442, 17.692], [3.49, 4.485, 21.606], [3.176, 4.806, 19.558], [10.49, 1.959, 21.798], [7.064, 4.519, 19.554], [1.839, 8.894, 19.777], [3.491, 7.205, 21.802], [8.738, 4.444, 23.56], [10.294, 8.138, 18.039], [6.995, 7.203, 21.793], [1.728, 2.173, 17.841], [8.796, 2.016, 17.831], [1.442, 5.834, 19.453], [1.745, 1.632, 23.608], [3.493, 0.486, 23.183], [5.332, 1.909, 18.07], [8.736, 6.888, 23.62], [5.488, 0.583, 19.634], [3.383, 1.238, 18.597], [8.871, 5.683, 18.991], [3.497, 9.73, 21.601], [6.991, 5.737, 23.189], [8.739, 3.074, 22.087], [5.15, 3.54, 19.832], [6.381, 4.323, 14.123], [5.108, 5.947, 16.254], [2.142, 1.952, 15.958], [6.99, 0.488, 23.187], [8.74, 8.323, 22.084], [5.252, 8.559, 19.875], [1.738, 4.44, 23.56], [8.744, 9.696, 23.552], [3.752, 6.359, 18.445], [6.676, 4.462, 15.95], [1.74, 8.321, 22.084], [4.806, 0.579, 16.407], [10.448, 3.277, 17.899], [3.024, 3.902, 17.746], [5.238, 1.637, 23.615], [5.24, 3.076, 22.087], [5.244, 8.322, 22.086], [1.734, 6.882, 23.614], [6.991, 9.733, 21.604], [10.486, 5.736, 23.19], [7.112, 9.868, 19.452], [1.725, 3.27, 19.945], [1.741, 3.074, 22.085], [3.488, 5.735, 23.192], [7.142, 0.921, 14.578], [8.738, 1.636, 23.614], [6.992, 4.481, 21.605], [10.396, 9.65, 19.48], [7.177, 8.472, 18.01], [6.31, 6.081, 18.772], [9.953, 0.345, 13.783], [0.052, 4.843, 12.702], [8.794, 1.827, 14.755], [5.098, 3.131, 16.294], [8.281, 3.14, 15.996], [8.695, 8.516, 20.034], [6.446, -0.14, 15.893], [9.601, 0.964, 16.255], [4.037, 1.868, 13.684], [8.609, 7.264, 18.099], [2.036, 6.407, 16.272], [3.707, 8.81, 17.719], [6.154, 2.411, 13.041], [6.308, 8.508, 15.586], [2.675, 0.648, 12.246], [3.431, 5.382, 16.724], [8.886, 8.736, 15.52], [3.869, 1.884, 15.476], [10.268, 9.903, 15.472]]}, "run_times": ["melt and quench of 2 cells with the learned potential PET-MAD, 64 runs (164 atoms): 2,254 to 5,695 s each on 4 vCPUs (AMD EPYC, Intel Xeon).", "r²SCAN relaxation, 128 runs (164 atoms): 129 to 1,368 s each on 16 vCPUs (AMD EPYC, Intel Xeon).", "HSE06 single point, 4 runs (164 atoms): 398 to 776 s each on 16 vCPUs (AMD EPYC)."]}